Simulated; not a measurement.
{"formula": "Ru2ZrGa", "space_group": "P4/mmm", "property": "Bader charges", "method": {"name": "r²SCAN, with Bader's analysis of the density", "program": "our DFT code", "known_error": "In our tests on over 100 crystals, our DFT code's and VASP's mean charges of an element differed by 0.01 e in the median, and by about 0.3 e at most, in perchlorates, where our DFT code's match a calculation with all the electrons."}, "notes": ["A Bader charge is not an oxidation state: in a salt it's usually smaller, and in an alloy it also counts how the atoms share the space.", "Our own script averages the atoms' charges, and gives any maximum of the density on a bond between two like atoms of a non-metal or metalloid to those atoms.", "Electrons between the atoms, as in an electride, count as an atom's unless the density has a maximum there."], "structure": {"cell": {"a": 4.347, "c": 3.231}, "sites": [["Ru", "2e", 0, 0.5, 0.5], ["Zr", "1a", 0, 0, 0], ["Ga", "1c", 0.5, 0.5, 0]], "relaxed_in": "r²SCAN", "starting_structure": "a calculated one from the Open Quantum Materials Database"}, "values": {"mean_charges_e": {"Ru": -0.91, "Zr": 1.59, "Ga": 0.24}, "mean_basin_volumes_Å3": {"Ru": 18.1, "Zr": 11.9, "Ga": 12.9}}, "ground_state": {"method": "r²SCAN", "program": "our DFT code", "energy_above_hull_meV_per_atom": 2, "magnetic_order": "none"}, "run_times": {"this_property": ["Our DFT code, r²SCAN single point with Bader charges (4 atoms, 3,388 k-points): 20 s on 4 vCPUs (AMD EPYC)."]}}